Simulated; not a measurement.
{"formula": "NaH3Se2O6", "space_group": "P2_1/c", "property": "relaxed structure and ground state", "method": {"name": "vdW-DF-cx", "program": "VASP 6.6.1", "in_general": "The crystal is relaxed with density functional theory in VASP, a plane-wave PAW code, using vdW-DF-cx, a nonlocal van der Waals functional, with spin. DFT starts from a learned potential's guess (PET-MAD or PET-OMat) where that lies near the starting structure, and from the starting structure too where the guess goes far. A few collinear magnetic orders are tried wherever a moment survives, and the relaxation keeps the starting symmetry unless such an order lowers it. All this is at 0 K, for perfectly ordered crystals, without zero-point energy, spin–orbit coupling or a Hubbard U. VASP gives the energies, forces and stresses, and our own optimiser moves the atoms and the cell, with the stress corrected for the finite cutoff.", "caveats": ["In the real crystal, each H lies in one of two places at random. Here a third of them lie midway between those places, and the rest in one of them."]}, "values": {"volume_Å3_per_atom": 11.78, "density_g_per_cm3": 3.29, "formation_energy_eV_per_atom": -1.063, "band_gap_eV": 4.14, "least_direct_gap_eV": 4.33, "magnetic_order": "none"}, "structure": {"cell": {"a": 5.791, "b": 4.772, "c": 11.623, "beta": 118.32}, "sites": [["Na", "2a", 0, 0, 0], ["H", "2b", 0.5, 0, 0], ["H", "4e", 0.2741, 0.0375, 0.6707], ["Se", "4e", 0.3274, 0.607, 0.8316], ["O", "4e", 0.1349, 0.7056, 0.1957], ["O", "4e", 0.341, 0.6907, 0.4591], ["O", "4e", 0.3536, 0.2109, 0.6476]], "relaxed_in": "vdW-DF-cx", "starting_structure": "a calculated one from the Materials Cloud three-dimensional crystals database, as copied in the data set Massive Atomic Diversity", "before_relaxation": {"space_group": "P2_1/c", "cell": {"a": 5.742, "b": 4.739, "c": 11.572, "beta": 118.09}, "sites": [["Na", "2a", 0, 0, 0], ["H", "2b", 0.5, 0, 0], ["H", "4e", 0.2693, 0.029, 0.672], ["Se", "4e", 0.331, 0.6072, 0.8315], ["O", "4e", 0.1386, 0.7033, 0.1956], ["O", "4e", 0.3416, 0.6914, 0.4582], ["O", "4e", 0.3522, 0.2077, 0.6484]]}}, "notes_on_the_results": {"notes": ["Relaxed NaH₃Se₂O₆: space group P2_1/c, 24 atoms in the primitive cell, 11.78 Å³ per atom, 3.29 g/cm³", "Neighbours: Na has 6 O (2 at 2.39, 2 at 2.42 and 2 at 2.46 Å) [NaO₆ octahedron, angles 82 to 98°]. H1 has 2 O at 1.22 Å (180° apart). H2 has 1 O at 1.04 Å, and faces 1 O at 1.52 Å (O–H···O 175°). Se has 3 O (1 at 1.69, 1 at 1.74 and 1 at 1.81 Å) [SeO₃ trigonal pyramid]. O1 has 1 H at 1.52 Å on another atom, 1 Se at 1.69 Å and 1 Na at 2.46 Å. O2 has 1 H at 1.22 Å, 1 Se at 1.74 Å and 1 Na at 2.42 Å. O3 has 1 H at 1.04 Å, 1 Se at 1.81 Å and 1 Na at 2.39 Å.", "Formation energy: −1.063 eV per atom, from bcc Na (space group Im-3m), H₂ molecules, trigonal Se (space group P3_121) and O₂ molecules.", "Magnetism: no moments survive from a start with parallel spins.", "Band gap (vdW-DF-cx): 4.14 eV, indirect, from Γ to a point near k = (0.5, 0.13, 0). The least direct gap is 4.33 eV, at a point near k = (0.5, 0.18, 0). Here k is in the reciprocal axes of the conventional cell."]}, "run_times": {"this_calculation": ["The learned potential PET-MAD, first guess at the structure, which DFT may not use (24 atoms): 14 s on 4 vCPUs (AMD EPYC).", "VASP, vdW-DF-cx single point, 2 runs (24 atoms): 55 s (18 k-points, spin-polarised, light settings) and 83 s (80 k-points) on 32 vCPUs.", "The learned potential PET-OMat, finite-difference Hessian to precondition DFT's relaxation (24 atoms): 15 s on 4 vCPUs (AMD EPYC).", "VASP, vdW-DF-cx relaxation (24 atoms, 18 k-points, 6 steps): 3.4 min on 32 vCPUs (Intel Xeon).", "VASP, vdW-DF-cx single point with band energies (24 atoms, 36 k-points, bands at 153 k-points): 3.3 min on 32 vCPUs (AMD EPYC).", "Together these used 4.8 vCPU-hours."]}}